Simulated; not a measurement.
{"formula": "Fe3Co", "space_group": "Fm-3m", "property": "surface energy and work function", "of": {"face": "(1 0 0)", "terminations": ["2 Fe, with FeCo at 1.42 Å beneath it as cut", "FeCo, with 2 Fe at 1.42 Å beneath it as cut"]}, "method": {"name": "r²SCAN on a slab", "program": "dft", "known_error": "In our r²SCAN tests on four faces of Fe and Ni, work functions were 0.25 to 1.0 eV too low, and Fe's mean surface energy matched measurement; other magnets' are untested."}, "notes": ["The slab was started in the crystal's magnetic order, and no other was tried at the face.", "The surface stress is rough: in our test on one face of a metal, it went from 0.8 to 1.9 N/m with the mesh and the thickness.", "The moments are sizes, for each element's outermost atoms, however deep those lie. Each is within a sphere whose radius is about 0.4 of its atom's shortest bond, so a change in that bond at the face changes the value by that alone.", "The cut breaks 37.2 Fe–Co (2.46 to 2.84 Å) and 37.2 Fe–Fe (2.46 to 2.84 Å) bonds per nm², for the two new faces together.", "The slab's two sides differ, so its energy and stress are their means, and any pair of numbers is in the order of the terminations.", "The slab is bare and stoichiometric. A learned potential (PET-OMat) chose its cut and starting positions, from which r²SCAN relaxed it, with its middle held. A reconstruction may have been missed, and no other thickness was tried.", "The remaining notes are on the crystal's structure and ground state.", "r²SCAN puts the magnetic metals Cr, Fe and Co too low in energy beside many of their compounds, so one that has been made can seem unstable, most of all where that element is among its competing phases.", "r²SCAN can give a metal moments that are too large, or that the real one lacks, and can choose the wrong order."], "caution": "The crystal's structure or ground state is in some doubt; see the notes after the results.", "structure": {"cell": {"a": 5.676}, "sites": [["Fe", "4a", 0, 0, 0], ["Fe", "8c", 0.25, 0.25, 0.25], ["Co", "4b", 0.5, 0.5, 0.5]], "relaxed_in": "r²SCAN", "starting_structure": "an ordered model of a disordered alloy, made by putting other elements into a structure from the Materials Project or the Crystallography Open Database and relaxing it with the learned potential PET-OMat", "slab": {"atoms": 16, "thickness_A": 11.4, "surface_cell": {"a": 4.01, "b": 4.01, "gamma": 90.0}}}, "values": {"mean_surface_energy_J_per_m2": 2.74, "work_function_eV": [3.71, 3.68], "mean_tensile_surface_stress_averaged_over_directions_N_per_m": 2.5, "outer_atoms_move_out_from_slab_middle_A": [{"Fe": -0.04}, {"Fe": 0.16, "Co": -0.1}], "moment_within_spheres_of_topmost_atoms_μB": [{"Fe": 3.19, "Co": 1.95}, {"Fe": 3.28, "Co": 2.02}], "their_moment_within_spheres_in_the_crystal_μB": [{"Fe": 2.87, "Co": 1.95}, {"Fe": 2.62, "Co": 1.95}]}, "ground_state": {"method": "r²SCAN", "program": "dft", "energy_above_hull_meV_per_atom": 17, "magnetic_order": "ferromagnetic"}, "notes_on_the_results": {"notes": ["The remaining notes are on the crystal's structure and ground state.", "Another structure of this formula, one from the Materials Project in space group P4/mmm, lies 11 meV per atom below the crystal."]}, "run_times": {"this_property": ["The learned potential PET-OMat, first guess at the structure, which DFT may not use (4 atoms): 9 s on 4 vCPUs (AMD EPYC).", "The learned potential PET-OMat, screening and relaxations of candidate slabs, 3 runs (at most 96 atoms): from 22 s (1 face) to 72 s (7 faces) on 16 vCPUs, summing to 2.0 min.", "r²SCAN relaxation in a fixed cell, 4 runs (spin-polarised, cell with vacuum): from 20 s (16 atoms, 81 k-points, 4 steps) to 82 s (32 atoms, 54 k-points, 5 steps) on 16 vCPUs (AMD EPYC), summing to 2.8 min.", "r²SCAN single point, 5 runs (spin-polarised): from 21 s (16 atoms, 196 k-points, cell with vacuum) to 92 s (32 atoms, 112 k-points, cell with vacuum) on 16 vCPUs (AMD EPYC), summing to 4.5 min.", "r²SCAN single point, 3 runs (4 atoms, spin-polarised): from 54 s (3,920 k-points) to 1.9 min (4,620 k-points) on 4 vCPUs (AMD EPYC), summing to 3.9 min.", "Together these used 2.8 vCPU-hours.", "These runs were for 4 cuts of its faces together."]}}